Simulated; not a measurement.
{"formula": "NaBi3O4Br2", "space_group": "Amm2", "property": "Bader charges", "method": {"name": "r²SCAN, with Bader's analysis of the density", "program": "our DFT code", "known_error": "In our tests on over 100 crystals, our DFT code's and VASP's mean charges of an element differed by 0.01 e in the median, and by about 0.3 e at most, in perchlorates, where our DFT code's match a calculation with all the electrons."}, "notes": ["A Bader charge is not an oxidation state: in a salt it's usually smaller, and in an alloy it also counts how the atoms share the space.", "Our own script averages the atoms' charges, and gives any maximum of the density on a bond between two like atoms of a non-metal or metalloid to those atoms.", "The values leave out spin–orbit coupling.", "The remaining notes are on the crystal's structure and ground state.", "With spin–orbit coupling a gap in r²SCAN is usually too narrow, so it needn't be nearer the real one than the gap without."], "structure": {"cell": {"a": 5.561, "b": 5.571, "c": 12.694}, "sites": [["Na", "2a", 0, 0, 0], ["Bi", "2a", 0, 0, 0.3173], ["Bi", "2b", 0.5, 0, 0.4933], ["Bi", "2b", 0.5, 0, 0.818], ["O", "8f", 0.2579, 0.2414, 0.4026], ["Br", "2a", 0, 0, 0.6578], ["Br", "2b", 0.5, 0, 0.1485]], "relaxed_in": "r²SCAN", "starting_structure": "a calculated one from the Materials Project"}, "values": {"mean_charges_e": {"Na": 0.89, "Bi": 1.87, "O": -1.25, "Br": -0.75}, "mean_basin_volumes_Å3": {"Na": 9.2, "Bi": 20.2, "O": 14.0, "Br": 35.3}}, "ground_state": {"method": "r²SCAN", "program": "our DFT code", "energy_above_hull_meV_per_atom": 0, "magnetic_order": "none"}, "notes_on_the_results": {"notes": ["The remaining notes are on the crystal's structure and ground state.", "Without spin–orbit coupling, a wide gap in r²SCAN of an oxide of Bi is typically within about 10% of the measured edge of absorption."]}, "run_times": {"this_property": ["Our DFT code, r²SCAN single point with Bader charges (10 atoms, 200 k-points): 29 s on 4 vCPUs (Intel Xeon)."]}}